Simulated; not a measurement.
{"formula": "MgSe2O5", "space_group": "Pbcn", "property": "spin–orbit splittings at the band edges", "method": {"name": "r²SCAN with spin–orbit coupling", "program": "dft", "known_error": "In our tests on 11 semiconductors with no atom heavier than tellurium, r²SCAN's split-off energies were typically 5% under the measured ones (in Carrier and Wei, arXiv:cond-mat/0403409), while its gaps are usually too narrow, and its spin splittings have had only one test against measurement (Sakano et al., arXiv:1205.3005)."}, "notes": ["The bands, and so the gap, were made self-consistent with spin–orbit coupling, with no atom moved.", "The crystal has an inversion, which with time reversal keeps every level twofold, so no band's spins are split.", "The remaining notes are on the crystal's structure and ground state.", "The gap in r²SCAN is typically 20 to 30% too narrow, by our tests."], "structure": {"cell": {"a": 6.824, "b": 10.391, "c": 6.044}, "sites": [["Mg", "4c", 0, 0.0601, 0.25], ["Se", "8d", 0.1329, 0.3455, 0.0303], ["O", "4c", 0, 0.4314, 0.25], ["O", "8d", 0.1576, 0.0679, 0.5478], ["O", "8d", 0.1912, 0.2085, 0.157]], "relaxed_in": "r²SCAN", "starting_structure": "a calculated one from the Materials Project"}, "values": {"r²SCAN_gap_without_the_coupling_eV": 3.51, "r²SCAN_gap_with_the_coupling_eV": 3.5, "valence_top_at": "Γ", "conduction_bottom_at": "Γ", "valence_spin_splitting_meV": 0, "valence_spin_splitting_coefficient_α_eV_Å": 0, "conduction_spin_splitting_meV": 0, "conduction_spin_splitting_coefficient_α_eV_Å": 0}, "ground_state": {"method": "r²SCAN", "program": "dft", "energy_above_hull_meV_per_atom": 0, "magnetic_order": "none"}, "notes_on_the_results": {"notes": ["Without the coupling, neither edge is a threefold level that lies clear of the other bands, so no split-off energy is given."]}, "run_times": {"this_property": ["r²SCAN+SOC single point with band energies (32 atoms, 24 k-points, with a search for the band edges over many further k-points): 14 min on 16 vCPUs (AMD EPYC)."]}}